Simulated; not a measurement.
{"formula": "LaZrCo", "space_group": "P4/nmm", "property": "orbital make-up of the electronic states", "method": {"name": "r²SCAN, with Löwdin's projections of the states", "program": "our DFT code", "known_error": "In our tests on 61 crystals, our DFT code and VASP agreed within 0.05 eV on a centre and 1 point on a share nine times in ten, but another choice of orbitals often changes a share by 10 to 60% of itself, and typically moves a centre by 0.1 eV, or by 0.3 for an early metal's d and 0.7 for a metal's p."}, "notes": ["Our DFT code projects the states on free atoms' orbitals, made orthogonal by Löwdin's method, and our own script averages over energy, so counts and shares are approximate.", "A shell's centre is the mean energy of the middle 80% of its filled states, over all its element's atoms, and its marks are the means around their 10% and 90% points. Its count includes its share of the bonds, so a formally empty shell has one too.", "Energies are from the Fermi level, and states are counted down to −12 eV, or −17 for La 5d and Zr 4d. A shell may have gaps between its marks, so its centre is a mean and needn't be a level. Weight in a distant band can pull a mark far out, and the centre too.", "Densities of states are of both spins, and are converged to about 5%, except beside narrow peaks and in dips. Those at the Fermi level are averaged over about 0.1 eV, so beside a steep edge they take in its tail.", "The rest of the states lies in shells that aren't named, such as most elements' outer s, or in no orbital, as between the atoms. Most metals' empty p shells aren't projected on, so their neighbours' counts and shares take in part of that weight.", "The d shell of La is wide enough to take in part of the neighbours' states, so its weight in the filled states and at the Fermi level can be too high.", "The f shell of La is empty in the free atom, so its count is mixed in from other states, and its weight in the filled states and at the Fermi level depends much on the projection.", "The remaining notes are on the crystal's structure and ground state.", "r²SCAN puts the magnetic metals Cr, Fe and Co too low in energy beside many of their compounds, so one that has been made can seem unstable, most of all where that element is among its competing phases."], "structure": {"origin_choice": 2, "cell": {"a": 4.611, "c": 6.271}, "sites": [["La", "2c", 0.25, 0.25, 0.3957], ["Zr", "2a", 0.75, 0.25, 0], ["Co", "2c", 0.25, 0.25, 0.8036]], "relaxed_in": "r²SCAN", "starting_structure": "a guess, made by putting other elements into a known structure and scaling its cell"}, "values": {"filled_shells": {"La 5d": {"electrons_per_atom": 2.5, "centre_eV": -1.63, "lower_mark_eV": -3.2, "upper_mark_eV": -0.3}, "La 4f": {"electrons_per_atom": 0.2, "centre_eV": -1.4, "lower_mark_eV": -2.4, "upper_mark_eV": -0.2}, "Zr 4d": {"electrons_per_atom": 3.1, "centre_eV": -1.83, "lower_mark_eV": -3.1, "upper_mark_eV": -0.4}, "Co 3d": {"electrons_per_atom": 7.9, "centre_eV": -1.71, "lower_mark_eV": -2.4, "upper_mark_eV": -0.9}}, "states_at_the_fermi_level_per_eV_per_atom": 0.91, "mean_states_per_eV_per_atom_in_ranges_from_the_fermi_level": {"−1.5 to 0 eV": 1.23, "−0.3 to 0 eV": 0.94, "0 to 0.3 eV": 0.8, "0 to 1.5 eV": 0.96}, "shares_at_the_fermi_level_percent": {"La 5d": 32, "Zr 4d": 28, "Co 3d": 19, "La 4f": 3, "the rest": 18}, "states_at_the_fermi_level_per_eV_per_atom_of_its_element": {"La 5d": 0.87, "La 4f": 0.09, "Zr 4d": 0.75, "Co 3d": 0.51}}, "ground_state": {"method": "r²SCAN", "program": "our DFT code", "energy_above_hull_meV_per_atom": 88, "magnetic_order": "none"}, "notes_on_the_results": {"notes": ["Within 1.5 eV of the Fermi level the density of states, per eV and atom and averaged over about 0.1 eV, is highest (2.55) at the lower end of that range. Within 1.5 eV of the Fermi level it is lowest (0.60) at −0.75 eV."]}, "run_times": {"this_property": ["Our DFT code, r²SCAN single point with density of states (6 atoms, 384 k-points, 2,156-point k-mesh for the density of states): 30 s on 4 vCPUs (AMD EPYC)."]}}